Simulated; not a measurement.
{"material": "Pt(111) on HfGeO₄(112) (scheelite structure)", "family": "metal films on oxides and halides", "design": {"metal": "Pt(111)", "substrate": "HfGeO4(112)"}, "interface": "Pt(111) on HfGeO₄(112) (scheelite structure)", "metal_structure": "fcc", "model": "A clean film on a clean face, at 0 K. It is strained to a common cell with at least six of its atoms to a layer, and never to a smaller one or a multiple of that, even where the two lattices match, so it usually meets the face at many different sites. The work of adhesion is the work to part them, or twice the metal's surface energy if that is less. The contact angle follows from it by the Young–Dupré equation.", "method": "r²SCAN+rVV10 with PAW at 450 eV, in the DFT code. The learned potential PET-MAD searched for the face's reconstruction and the film's placing, and DFT relaxed the lowest that it found, with the ceramic's lower half held and the film's outer layers rigid. There is no dipole correction. Each material's crystal and surface energy, and an insulator's band edges, were calculated once beforehand, and aren't among this design's timed runs.", "check_against_measurements": {"summary": "The work of adhesion was compared with published wetting, mostly read at second hand (Harding 1970, Ogino 1973, Li 1992, Gladkikh 2015, and others). Nearly all is of liquid drops, whose works were divided by 0.78, the median ratio of the liquids' measured tensions to the calculated surface energies. On 46 pairs, changes were 0.73 J/m² off, against 0.84 for predicting none, but changes of substrate alone were no better than predicting none, and Fe, Co and Ni on silica came out about 1 J/m² too low. So the least change is supported only for a change of metal. A single contact angle, fitted to all pairs, does better, at 0.60. Pairs that reacted in the laboratory were left out, though some are allowed here, such as Ti on MgO. The angle was not scored, and the height and the barrier are unchecked. Three pairs that were found later, on Y₂O₃ and BaTiO₃, were missed by 0.4 to 0.6 J/m², and leave those figures nearly as they are. Only 16 of the listed crystals were compared, so the rest are unchecked, as are films of Sb, Bi and compounds.", "properties": {"work of adhesion": {"bar": "missed, with an error in a change of 0.73 J/m² where at most 0.45 was allowed, and 73% of signs right where 80% were needed", "least_change_taken_as_resolved": "0.8 J/m²"}}, "failed": {"a work of adhesion's change between two substrates": "an error in a change of 0.68 J/m², against a bar of 0.45 and 0.60 for predicting no change"}}, "known_limit": "The work to part is the strained film's, while the metal's surface energy is the unstrained one. The contact angle, the cap on the work of adhesion and any interface energy therefore mix the two, and may be biased where the strain changes the film's area by over 5%, as it does in this cell. The size of that bias wasn't calculated.", "work_of_adhesion_J_per_m2": 1.5, "work_to_part_J_per_m2": 1.5, "work_to_part_before_sides_relax_J_per_m2": 2.22, "work_to_part_by_PET_MAD_J_per_m2": 0.92, "given_back_as_sides_relax_J_per_m2": {"film": 0.13, "ceramic": 0.59}, "contact_angle_degrees": 107, "metal_surface_energy_J_per_m2": 2.1, "ceramic_surface_energy_mean_of_both_faces_J_per_m2": 1.83, "first_layer_above_highest_ceramic_atom_angstrom": 1.89, "first_layer_to_nearest_ceramic_atom": {"Pt–O": {"least_angstrom": 2.02, "mean_angstrom": 2.61, "film_atoms": 14, "film_atoms_near_the_least": 5, "near_means_within_angstrom": 0.35}, "Pt–Ge": {"least_angstrom": 2.45, "mean_angstrom": 3.42, "film_atoms": 14, "film_atoms_near_the_least": 2, "near_means_within_angstrom": 0.35}, "Pt–Hf": {"least_angstrom": 3.06, "mean_angstrom": 3.58, "film_atoms": 14, "film_atoms_near_the_least": 4, "near_means_within_angstrom": 0.35}}, "in_the_top_angstrom_of_a_cell_of_the_bare_face": "5 O", "area_angstrom2": 85.8, "film_principal_strains": [-0.0157, -0.0669], "angle_as_laid_between_film_shortest_in_plane_bond_and_face_shortest_repeat_degrees": 10.3, "k_mesh": [4, 2, 1], "electron_barrier_with_HSE06_edges_eV": 3.28, "ceramic_HSE06_gap_on_its_mesh_eV": 6.27, "barrier_range_over_the_middle_atoms_eV": 0.73, "barrier_definition": "The bulk's HSE06 conduction edge, lined up on the electrostatic potential at the slab's middle atoms, less the slab's r²SCAN+rVV10 Fermi level. The range is the span of those atoms' line-ups. That span is between single sites of a thin, relaxed slab, and isn't the mean's error. In 173 test designs the innermost atoms alone moved the mean by at most about 0.25 eV.", "bulk_HSE06_and_r2SCAN_edges_seconds_on_16_CPUs": 67, "crystals": ["HfGeO₄ is indexed in I41/a, with a = 4.846 Å, c = 10.479 Å, as DFT relaxed it. It started from the Crystallography Open Database's entry 1001684, which PET-MAD relaxed first."], "structure_relaxed_by_PET_MAD": {"cell_angstrom": [[-6.853, 0.0, 0.0], [0.0, -12.521, 0.0], [0.0, 0.0, 28.046]], "elements": ["O", "O", "O", "O", "O", "O", "O", "O", "Ge", "Ge", "Ge", "Ge", "Hf", "Hf", "Hf", "Hf", "O", "O", "O", "O", "O", "O", "O", "O", "O", "O", "O", "O", "O", "O", "O", "O", "Ge", "Ge", "Hf", "Hf", "Hf", "Hf", "Ge", "Ge", "O", "O", "O", "O", "O", "O", "O", "O", "O", "O", "O", "O", "O", "O", "O", "O", "Ge", "Ge", "Hf", "Hf", "Ge", "Ge", "Hf", "Hf", "O", "O", "O", "O", "O", "O", "O", "O", "Pt", "Pt", "Pt", "Pt", "Pt", "Pt", "Pt", "Pt", "Pt", "Pt", "Pt", "Pt", "Pt", "Pt", "Pt", "Pt", "Pt", "Pt", "Pt", "Pt", "Pt", "Pt", "Pt", "Pt", "Pt", "Pt", "Pt", "Pt", "Pt", "Pt", "Pt", "Pt", "Pt", "Pt", "Pt", "Pt", "Pt", "Pt", "Pt", "Pt", "Pt", "Pt", "Pt", "Pt", "Pt", "Pt", "Pt", "Pt", "Pt", "Pt", "Pt", "Pt", "Pt", "Pt", "Pt", "Pt"], "positions_angstrom": [[-4.477, -5.228, 5.5], [-4.477, -11.488, 5.5], [-1.642, -5.016, 5.956], [-1.642, -11.276, 5.956], [-0.134, -0.985, 5.787], [-0.134, -7.245, 5.787], [-3.188, -1.47, 6.148], [-3.188, -7.73, 6.148], [-1.65, -0.558, 6.524], [-1.65, -6.818, 6.524], [-0.171, -3.904, 6.681], [-0.171, -10.164, 6.681], [-5.12, -0.535, 6.543], [-5.12, -6.795, 6.543], [-3.523, -3.851, 6.601], [-3.523, -10.111, 6.601], [-5.503, -2.965, 6.473], [-5.503, -9.225, 6.473], [-1.54, -3.063, 7.36], [-1.54, -9.323, 7.36], [-6.332, -5.266, 7.523], [-6.332, -11.527, 7.523], [-3.671, -5.554, 7.761], [-3.671, -11.814, 7.761], [-1.395, -0.677, 8.318], [-1.395, -6.937, 8.318], [-5.445, -0.961, 8.663], [-5.445, -7.221, 8.663], [-3.692, -3.055, 8.645], [-3.692, -9.315, 8.645], [-6.65, -3.396, 9.286], [-6.65, -9.656, 9.286], [-5.14, -2.496, 9.482], [-5.14, -8.756, 9.482], [-1.713, -2.496, 9.482], [-1.713, -8.756, 9.482], [0.0, -5.626, 9.482], [0.0, -11.886, 9.482], [-3.426, -5.626, 9.482], [-3.426, -11.886, 9.482], [-1.913, -4.708, 9.658], [-1.912, -10.972, 9.672], [-4.928, -5.088, 10.277], [-4.903, -11.372, 10.311], [-3.087, -0.93, 10.252], [-3.104, -7.194, 10.26], [-0.308, -1.13, 10.654], [-0.309, -7.389, 10.604], [-4.859, -2.563, 11.205], [-4.829, -8.875, 11.212], [-2.071, -2.872, 11.55], [-2.054, -9.138, 11.566], [-0.235, -4.949, 11.74], [-0.161, -11.163, 11.689], [-3.22, -5.249, 12.225], [-3.129, -11.559, 12.312], [-1.709, -4.315, 12.613], [-1.599, -10.575, 12.596], [-3.315, -1.244, 12.289], [-3.375, -7.524, 12.296], [0.145, -1.325, 12.365], [0.002, -7.412, 12.352], [-5.118, -4.372, 12.335], [-5.073, -10.616, 12.365], [-5.262, -0.335, 12.71], [-5.296, -6.582, 12.664], [-1.396, -0.88, 13.153], [-1.547, -6.924, 13.04], [0.34, -2.917, 13.164], [0.225, -8.983, 13.157], [-3.947, -2.814, 13.399], [-3.837, -9.22, 13.428], [-1.953, -4.118, 15.062], [-6.442, -3.104, 15.338], [-3.931, -2.32, 15.362], [-2.466, -6.739, 15.381], [-0.017, -5.832, 15.466], [-4.43, -4.952, 15.434], [-3.016, -9.349, 15.325], [-0.486, -8.576, 15.214], [-4.946, -7.579, 15.574], [-3.48, -12.061, 15.438], [-1.062, -11.118, 14.987], [-5.443, -10.345, 15.519], [-1.54, -13.8, 15.242], [-5.927, -12.958, 15.45], [-3.094, -4.37, 17.798], [-0.66, -3.488, 17.761], [-5.075, -2.596, 17.817], [-3.594, -7.059, 17.868], [-1.164, -6.169, 17.892], [-5.567, -5.274, 17.897], [-4.097, -9.762, 17.891], [-1.654, -8.875, 17.597], [-6.083, -7.985, 17.94], [-4.596, -12.444, 17.901], [-2.145, -11.548, 17.784], [0.269, -10.672, 17.885], [-2.625, -14.23, 17.672], [-0.207, -13.336, 17.85], [-4.36, -4.682, 20.28], [-1.913, -3.788, 20.28], [0.534, -2.893, 20.28], [-4.85, -7.365, 20.28], [-2.402, -6.47, 20.28], [0.045, -5.576, 20.28], [-5.339, -10.048, 20.28], [-2.892, -9.153, 20.28], [-0.444, -8.259, 20.28], [-5.829, -12.731, 20.28], [-3.381, -11.836, 20.28], [-0.934, -10.942, 20.28], [-3.871, -14.519, 20.28], [-1.423, -13.625, 20.28], [-1.423, -5.278, 22.546], [-5.829, -4.384, 22.546], [-3.381, -3.489, 22.546], [-1.913, -7.961, 22.546], [0.534, -7.067, 22.546], [-3.871, -6.172, 22.546], [-2.402, -10.644, 22.546], [0.045, -9.75, 22.546], [-4.36, -8.855, 22.546], [-2.892, -13.327, 22.546], [-0.444, -12.433, 22.546], [-4.85, -11.538, 22.546], [-0.934, -15.116, 22.546], [-5.339, -14.221, 22.546]]}, "structure_relaxed_by_DFT": {"cell_angstrom": [[-6.853, 0.0, 0.0], [0.0, -12.521, 0.0], [0.0, 0.0, 28.046]], "elements": ["O", "O", "O", "O", "O", "O", "O", "O", "Ge", "Ge", "Ge", "Ge", "Hf", "Hf", "Hf", "Hf", "O", "O", "O", "O", "O", "O", "O", "O", "O", "O", "O", "O", "O", "O", "O", "O", "Ge", "Ge", "Hf", "Hf", "Hf", "Hf", "Ge", "Ge", "O", "O", "O", "O", "O", "O", "O", "O", "O", "O", "O", "O", "O", "O", "O", "O", "Ge", "Ge", "Hf", "Hf", "Ge", "Ge", "Hf", "Hf", "O", "O", "O", "O", "O", "O", "O", "O", "Pt", "Pt", "Pt", "Pt", "Pt", "Pt", "Pt", "Pt", "Pt", "Pt", "Pt", "Pt", "Pt", "Pt", "Pt", "Pt", "Pt", "Pt", "Pt", "Pt", "Pt", "Pt", "Pt", "Pt", "Pt", "Pt", "Pt", "Pt", "Pt", "Pt", "Pt", "Pt", "Pt", "Pt", "Pt", "Pt", "Pt", "Pt", "Pt", "Pt", "Pt", "Pt", "Pt", "Pt", "Pt", "Pt", "Pt", "Pt", "Pt", "Pt", "Pt", "Pt", "Pt", "Pt", "Pt", "Pt"], "positions_angstrom": [[-4.477, -5.228, 5.5], [-4.477, -11.488, 5.5], [-1.642, -5.016, 5.956], [-1.642, -11.276, 5.956], [-0.134, -0.985, 5.787], [-0.134, -7.245, 5.787], [-3.188, -1.47, 6.148], [-3.188, -7.73, 6.148], [-1.65, -0.558, 6.524], [-1.65, -6.818, 6.524], [-0.171, -3.904, 6.681], [-0.171, -10.164, 6.681], [-5.12, -0.535, 6.543], [-5.12, -6.795, 6.543], [-3.523, -3.851, 6.601], [-3.523, -10.111, 6.601], [-5.503, -2.965, 6.473], [-5.503, -9.225, 6.473], [-1.54, -3.063, 7.36], [-1.54, -9.323, 7.36], [-6.332, -5.266, 7.523], [-6.332, -11.527, 7.523], [-3.671, -5.554, 7.761], [-3.671, -11.814, 7.761], [-1.395, -0.677, 8.318], [-1.395, -6.937, 8.318], [-5.445, -0.961, 8.663], [-5.445, -7.221, 8.663], [-3.692, -3.055, 8.645], [-3.692, -9.315, 8.645], [-6.65, -3.396, 9.286], [-6.65, -9.656, 9.286], [-5.14, -2.496, 9.482], [-5.14, -8.756, 9.482], [-1.713, -2.496, 9.482], [-1.713, -8.756, 9.482], [0.0, -5.626, 9.482], [0.0, -11.886, 9.482], [-3.426, -5.626, 9.482], [-3.426, -11.886, 9.482], [-1.911, -4.71, 9.642], [-1.912, -10.97, 9.651], [-4.927, -5.087, 10.264], [-4.902, -11.367, 10.296], [-3.084, -0.926, 10.242], [-3.1, -7.193, 10.247], [-0.303, -1.135, 10.635], [-0.307, -7.39, 10.597], [-4.846, -2.559, 11.194], [-4.816, -8.868, 11.198], [-2.071, -2.872, 11.531], [-2.052, -9.136, 11.555], [-0.232, -4.955, 11.739], [-0.164, -11.177, 11.668], [-3.211, -5.248, 12.2], [-3.128, -11.546, 12.298], [-1.703, -4.303, 12.608], [-1.584, -10.565, 12.593], [-3.318, -1.233, 12.278], [-3.384, -7.515, 12.283], [0.134, -1.32, 12.347], [0.0, -7.435, 12.341], [-5.108, -4.362, 12.345], [-5.078, -10.601, 12.364], [-5.274, -0.33, 12.687], [-5.3, -6.6, 12.638], [-1.411, -0.9, 13.133], [-1.552, -6.948, 13.04], [0.349, -2.913, 13.118], [0.217, -9.025, 13.094], [-3.938, -2.798, 13.359], [-3.832, -9.203, 13.393], [-1.912, -4.121, 15.047], [-6.398, -3.102, 15.298], [-3.874, -2.337, 15.326], [-2.408, -6.744, 15.27], [0.036, -5.833, 15.398], [-4.395, -4.953, 15.291], [-2.971, -9.346, 15.286], [-0.419, -8.581, 15.26], [-4.888, -7.571, 15.445], [-3.431, -12.072, 15.358], [-1.019, -11.12, 14.956], [-5.383, -10.371, 15.403], [-1.476, -13.792, 15.256], [-5.862, -12.976, 15.361], [-3.078, -4.399, 17.679], [-0.654, -3.52, 17.695], [-5.067, -2.629, 17.75], [-3.599, -7.079, 17.751], [-1.163, -6.204, 17.774], [-5.55, -5.3, 17.791], [-4.102, -9.799, 17.808], [-1.665, -8.897, 17.605], [-6.075, -8.016, 17.807], [-4.593, -12.484, 17.798], [-2.138, -11.568, 17.694], [0.276, -10.709, 17.758], [-2.625, -14.258, 17.653], [-0.204, -13.364, 17.743], [-4.386, -4.67, 20.162], [-1.939, -3.775, 20.162], [0.508, -2.881, 20.162], [-4.876, -7.352, 20.162], [-2.428, -6.458, 20.162], [0.019, -5.564, 20.162], [-5.365, -10.036, 20.162], [-2.918, -9.141, 20.162], [-0.471, -8.247, 20.162], [-5.855, -12.718, 20.162], [-3.408, -11.824, 20.162], [-0.96, -10.93, 20.162], [-3.897, -14.507, 20.162], [-1.45, -13.613, 20.162], [-1.45, -5.266, 22.429], [-5.855, -4.371, 22.429], [-3.407, -3.477, 22.429], [-1.939, -7.949, 22.429], [0.508, -7.054, 22.429], [-3.897, -6.16, 22.429], [-2.428, -10.632, 22.429], [0.019, -9.737, 22.429], [-4.386, -8.843, 22.429], [-2.918, -13.315, 22.429], [-0.47, -12.42, 22.429], [-4.876, -11.526, 22.429], [-0.96, -15.103, 22.429], [-5.365, -14.209, 22.429]]}, "run_times": ["search of a film's placings with PET-MAD (128 atoms): 197 s on 16 vCPUs (AMD EPYC).", "r²SCAN+rVV10 relaxation of a slab, 5 runs (56 to 128 atoms): 89 to 533 s each on 16 vCPUs (AMD EPYC, Intel Xeon).", "r²SCAN+rVV10 levels of a slab (128 atoms): 107 s on 16 vCPUs (AMD EPYC)."]}